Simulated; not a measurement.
{"formula": "BaBi2O6", "space_group": "P-31m", "property": "point defect", "of": {"defect": "interstitial H"}, "method": {"name": "HSE06 supercell at one k-point, with the atoms held where r²SCAN left them after a search in PBEsol, and corrected for its size", "program": "VASP 6.6.1, with our DFT code for the band gap and the permittivities, and pydefect 0.10.1 for the correction", "known_error": "Hydrogen's levels were 0.09 eV from measured ones on average in eight semiconductors."}, "notes": ["Charges from +1 to −1 were calculated, in a supercell of 54 atoms whose images lie 9.7 Å apart. There, at one mean-value k-point, away from Γ, VASP relaxed ten defect structures with PBEsol, and then, with r²SCAN, the best at each charge that the defect held. A relaxation stops, often at its first step in the second functional, once it is predicted to gain under 4 meV more in the first or 8 meV in the second, and that gain is counted. One that runs out of steps may have up to 50 meV left. The size correction (after Kumagai and Oba) uses a static permittivity of 8.3 to 13.0 by axis.", "Only its likeliest places were calculated, so a lower one may have been missed. Only the nearest neighbours are listed, so longer bonds may be left out.", "In such a compound of Bi, HSE06's gap may be too wide as well as too narrow, and the levels' depths err with it.", "The remaining notes are on the crystal's structure and ground state.", "The gap in r²SCAN is typically 20 to 30% too narrow, by our tests."], "caution": "Some of these results are doubtful; see the notes after them.", "structure": {"cell": {"a": 5.606, "c": 5.779}, "sites": [["Ba", "1a", 0, 0, 0], ["Bi", "2d", "1/3", "2/3", 0.5], ["O", "6k", 0.3805, 0, 0.295]], "relaxed_in": "r²SCAN", "starting_structure": "a calculated one, made by putting other elements into a structure from the Materials Project or the Crystallography Open Database and relaxing it with the learned potential PET-OMat"}, "values": {"host_band_gap_eV": 2.82, "stable_charges": null, "transition_levels": [{"charges": "+1/-1", "above_valence_band_eV": null, "below_conduction_band_eV": null}]}, "ground_state": {"method": "r²SCAN", "program": "our DFT code", "energy_above_hull_meV_per_atom": 0, "magnetic_order": "none"}, "notes_on_the_results": {"notes": ["VASP then ran HSE06 on three of the defect's structures and on the perfect cell, with the atoms held. Those are the states that were stable in r²SCAN or might become so, and the hybrid hasn't tested any other charge. The valence-band top is the perfect cell's highest level, moved by r²SCAN's step from its k-point to the true top, and the gap of 2.8 eV is HSE06's by our DFT code. These values leave out spin–orbit coupling, which widens the ground state's gap by 0.03 eV.", "As the Fermi level rises through the gap, the defect's charge seems to go from +1 to −1. (+1/−1) isn't settled: at a charge of 0, the search for a trapped electron found only one that has at most a quarter of its orbital on any one atom, and whose depth this method can't give. Such a carrier can still be a small polaron that one atom shares with its neighbours. By r²SCAN or r²SCAN+rVV10, with the self-interaction taken out, most that we examined had over two thirds of their orbital on seven atoms. Whatever that state's energy, the charges +1 and −1 cross 2.74 eV above the valence-band top and 0.08 eV below the conduction-band bottom, so the donor level is at least that deep. The charge of −1 may not be stable at all, since the state at a charge of 0 may lie lower.", "Counting from the valence-band top, the study from r²SCAN's energies, in the same gap, has (+1/0) not settled.", "At a charge of +1, it has 1 O at 0.99 Å. At a charge of −1, it has 1 O at 0.96 Å.", "These further numbers aren't settled. By HSE06's own states, at +1, 0 and −1, (+1/0) lies 0.03 eV inside the conduction band. The energy of an electron in a wide orbital depends on the cell. At its one k-point, the perfect crystal's lowest empty level lies 0.41 eV above the conduction-band bottom, and the electron gains up to 0.14 eV by exchange with itself.", "The remaining notes are on the crystal's structure and ground state.", "Learned potentials relaxed some other structures of this formula and put them higher, and DFT didn't calculate them, so one may still be lower."]}, "run_times": {"this_property": ["Our DFT code, HSE06 single point with band energies (9 atoms, 4×4×4 k-mesh, bands at 2 k-points): 25 s on 16 vCPUs (AMD EPYC).", "Our DFT code, r²SCAN single point with band energies (9 atoms, 5×5×5 k-mesh, bands at 4 k-points): 10 s on 4 vCPUs (AMD EPYC).", "Our DFT code, r²SCAN DFPT Γ-point phonons, permittivity and Born charges with their ground state (9 atoms, 5×5×5 k-mesh, further k-points of its own for the field's response): 27 s on 16 vCPUs (AMD EPYC).", "pydefect, finite-size charge corrections, 16 runs: 2 to 3 s each on 4 vCPUs, summing to 36 s.", "Its runs, timed or not, include those on the perfect crystal, and the semilocal search for the defect's structures."]}}